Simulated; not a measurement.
{"formula": "NbVWMo2", "space_group": "P2_1/m", "property": "electric field gradients and quadrupole couplings", "method": {"name": "r²SCAN", "program": "dft", "known_error": "In our tests on 74 crystals, 83 quadrupole couplings of various elements lay typically 10% from the measured ones, and within 25% four times in five, though small ones can be far off."}, "notes": ["The gradients are for atoms at rest. Vzz is the tensor's principal value of largest size. A coupling is the size of eQVzz/h, for the isotope's tabulated quadrupole moment Q (Stone, IAEA, INDC(NDS)-0833, 2021). A site's number counts its element's sites in the structure's order.", "Spin–orbit coupling is left out, which can move the gradients at and beside W. In our tests it moved some heavy elements' by next to nothing, and Bi's in Bi₂Se₃ by over half.", "We haven't compared a gradient at W with measurement, so the known error doesn't cover it."], "caution": "Some of these results are doubtful; see the notes after them.", "structure": {"cell": {"a": 5.225, "b": 4.468, "c": 6.84, "beta": 101.78}, "sites": [["Nb", "2e", 0.0469, 0.25, 0.349], ["V", "2e", 0.2565, 0.25, 0.7551], ["W", "2e", 0.6445, 0.25, 0.5502], ["Mo", "2e", 0.4521, 0.25, 0.1467], ["Mo", "2e", 0.8475, 0.25, 0.9493]], "relaxed_in": "r²SCAN", "starting_structure": "a calculated one from the Alexandria database"}, "values": {"sites": {"Nb": {"Vzz_1e21_V_per_m2": -0.94, "asymmetry": 0.67, "Vzz_axis": "along its bonds to Mo and W", "isotope": "93Nb", "quadrupole_coupling_size_MHz": 7.26, "highest_NQR_line_MHz": 1.17}, "V": {"Vzz_1e21_V_per_m2": -0.3, "asymmetry": 0.12, "isotope": "51V", "quadrupole_coupling_size_MHz": 0.376, "highest_NQR_line_MHz": 0.08}, "W": {"Vzz_1e21_V_per_m2": 3.94, "asymmetry": 0.59}, "Mo1": {"Vzz_1e21_V_per_m2": 0.62, "asymmetry": 0.92, "isotope": "95Mo", "quadrupole_coupling_size_MHz": 0.33, "highest_NQR_line_MHz": 0.089}, "Mo2": {"Vzz_1e21_V_per_m2": 1.0, "asymmetry": 0.7, "isotope": "95Mo", "quadrupole_coupling_size_MHz": 0.534, "highest_NQR_line_MHz": 0.148}}}, "ground_state": {"method": "r²SCAN", "program": "dft", "energy_above_hull_meV_per_atom": 48, "magnetic_order": "none"}, "notes_on_the_results": {"notes": ["At Nb, a coarser mesh of k-points changes the gradient by 12%.", "By Löwdin's projections, Nb's d orbitals hold 4.41 electrons, and dxy + dx²−y² − (dxz + dyz)/2 − dz² is 0.00, with z along the axis of Vzz. These counts move charge from anions to cations, so they compare only between sites with like neighbours, and to about 0.03 electron. A positive imbalance makes Vzz more positive, but uneven p orbitals, which aren't counted, often outweigh it.", "At V, W, Mo1 and Mo2, a coarser mesh of k-points may change the gradient by up to a quarter, or by 0.04 × 10²¹ V/m² where it is small.", "Where the asymmetry is near 1, Vzz's sign and axis say little."]}, "run_times": {"this_property": ["r²SCAN single point with electric field gradients, 2 runs (10 atoms): 24 s (1,200 k-points) and 38 s (2,496 k-points) on 16 vCPUs (AMD EPYC).", "r²SCAN single point (10 atoms, 560 k-points): 18 s on 16 vCPUs (AMD EPYC).", "Together these used 21 vCPU-minutes."]}}